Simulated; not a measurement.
{"formula": "Hg3CdS4", "space_group": "Pmn2_1", "property": "electronic permittivity and Born charges", "method": {"name": "HSE06 perturbation theory, with the ions held, on the structure from r²SCAN+rVV10", "program": "dft", "known_error": "In our tests of HSE06 on 19 crystals without moments, the electronic permittivity was typically 2% from the measured one, and at worst 35% too low."}, "notes": ["The structure's stability wasn't tested in HSE06.", "The values leave out spin–orbit coupling."], "caution": "Some of these results are doubtful; see the notes after them.", "structure": {"cell": {"a": 8.323, "b": 7.209, "c": 6.791}, "sites": [["Hg", "2a", 0, 0.1672, 0], ["Hg", "4b", 0.2497, 0.3333, 0.4999], ["Cd", "2a", 0, 0.8327, 0.4997], ["S", "2a", 0, 0.1641, 0.6231], ["S", "2a", 0, 0.8332, 0.1262], ["S", "4b", 0.2486, 0.6673, 0.6229]], "relaxed_in": "r²SCAN+rVV10", "starting_structure": "a calculated one from the Alexandria database"}, "values": {"electronic_permittivity": null, "refractive_index": null, "principal_refractive_indices": null, "birefringence": null, "reflectance_below_the_gap": null, "electronic_polarisability_Å3_per_formula_unit": null, "electronic_permittivity_tensor": null, "born_charges_e": null}, "ground_state": {"method": "r²SCAN+rVV10", "program": "dft", "energy_above_hull_meV_per_atom": 36, "magnetic_order": "none"}, "notes_on_the_results": {"notes": ["The numbers that follow are only as calculated, and are too unsure to count as results. The response to a field didn't converge with the k-points of our usual mesh, and no finer one was run.", "Electronic permittivity ε∞, with the ions held: 6.73 along a, 6.82 along b and 6.83 along c, with a mean of 6.79. Well below the gap and above the vibrations, the mean gives a refractive index of 2.606, and the birefringence is 0.018.", "Born charges in e, as means over directions: Hg1 +2.70, Hg2 +2.69, Cd +2.28, S1 −2.61, S2 −2.63, S3 −2.57.", "Where the gap without exact exchange is narrow or closed, as it is here, HSE06's electronic permittivity can be far off.", "The remaining notes are on the crystal's structure and ground state.", "In r²SCAN+rVV10, a gap as narrow as this crystal's is often half the real one, or less."]}, "run_times": {"this_property": ["HSE06 single point (16 atoms, 24 k-points): 31 s on 16 vCPUs (AMD EPYC).", "HSE06 DFPT permittivity and Born charges with their ground state (16 atoms, 24 k-points): 18 min on 32 vCPUs (AMD EPYC).", "Together these used 10 vCPU-hours."]}}